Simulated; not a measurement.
{"formula": "ScSbTe3", "space_group": "Pnma", "property": "point defect", "of": {"defect": "Cr on Sc's site"}, "method": {"name": "HSE06 supercell at one k-point, with the atoms held where r²SCAN+rVV10 left them after a search in PBEsol, and corrected for its size", "program": "VASP 6.6.1, with our DFT code for the band gap and the permittivities, and pydefect 0.10.1 for the correction", "known_error": "Twelve levels of V to Ni in five semiconductors, none an oxide or halide, lay 0.2 eV too near the valence band on average and up to 0.75."}, "notes": ["Charges from +3 to −1 were calculated, in a supercell of 60 atoms whose images lie 10.5 Å apart. There, at one mean-value k-point, away from Γ, VASP relaxed 28 defect structures with PBEsol, and then, with r²SCAN+rVV10, the best at each charge that the defect held. A relaxation stops, often at its first step in the second functional, once it is predicted to gain under 4 meV more in the first or 8 meV in the second, and that gain is counted. One that runs out of steps may have up to 50 meV left. The size correction (after Kumagai and Oba) uses a static permittivity of 19 to 35 by axis.", "Where Cr has a partly filled d or f shell, its levels are less sure, since its structures and spins come from semilocal functionals, and a hybrid too can misplace such a shell.", "Only the nearest neighbours are listed, so longer bonds may be left out.", "The remaining notes are on the crystal's structure and ground state.", "Without spin–orbit coupling, a narrow gap in r²SCAN+rVV10 of a compound of Sb, Te, Hg or Tl can be too wide as well as too narrow.", "With spin–orbit coupling a gap in r²SCAN+rVV10 is usually too narrow, so it needn't be nearer the real one than the gap without."], "caution": "The crystal's structure or ground state is in some doubt; see the notes after the results.", "values": {"host_band_gap_eV": 1.15, "stable_charges": [0, -1], "transition_levels": [{"charges": "0/-1", "above_valence_band_eV": 0.92, "below_conduction_band_eV": 0.24}]}, "structure": {"cell": {"a": 10.54, "b": 4.187, "c": 14.708}, "sites": [["Sc", "4c", 0.1518, 0.25, 0.0357], ["Sb", "4c", 0.047, 0.25, 0.6447], ["Te", "4c", 0.1666, 0.25, 0.4688], ["Te", "4c", 0.2885, 0.25, 0.2102], ["Te", "4c", 0.4944, 0.25, 0.6212]], "relaxed_in": "r²SCAN+rVV10", "starting_structure": "a calculated one from the Alexandria database"}, "ground_state": {"method": "r²SCAN+rVV10", "program": "our DFT code", "energy_above_hull_meV_per_atom": 21, "magnetic_order": "none"}, "notes_on_the_results": {"notes": ["VASP then ran HSE06 on three of the defect's structures and on the perfect cell, with the atoms held. Those are the states that were stable in r²SCAN or might become so, with any other spin that lay lowest in PBEsol but that neither of the two could hold, and the hybrid hasn't tested any other charge. The valence-band top is the perfect cell's highest level, moved by r²SCAN's step from its k-point to the true top, and the gap of 1.2 eV is HSE06's by our DFT code. These values leave out spin–orbit coupling, which narrows the ground state's gap by 0.16 eV.", "As the Fermi level rises through the gap, the defect's charge goes from 0 to −1. (0/−1) lies 0.92 eV above the valence-band top and 0.24 eV below the conduction-band bottom. No positive state was found to be stable in the gap.", "Counting from the valence-band top, the study from r²SCAN+rVV10's energies, in the same gap, has (0/−1) at 0.99 eV.", "At a charge of 0, with three unpaired electrons and 86% of the atoms' spin on one Cr, it has 6 Te at 2.75 to 2.86 Å, where Sc had 6 Te at 2.84 to 3.00 Å. At a charge of −1, with four unpaired electrons and 90% of the atoms' spin on one Cr, it has 6 Te at 2.77 to 3.12 Å, where Sc had 6 Te at 2.84 to 3.00 Å.", "In HSE06 some of the charge is in a band at a charge of +3, so that state is left out.", "The remaining notes are on the crystal's structure and ground state.", "The ground state's band edges weren't searched for again with spin–orbit coupling, so its gap with that may be too wide."]}, "run_times": {"this_property": ["Our DFT code, r²SCAN single point, 2 runs (20 atoms): 11 s (16 k-points) and 35 s (60 k-points) on 4 vCPUs.", "Our DFT code, r²SCAN single point with band energies, 2 runs (20 atoms, 48 k-points): 9 s (bands at 12 k-points) and 27 s (bands at 75 k-points) on 16 vCPUs (AMD EPYC).", "Our DFT code, r²SCAN single point with band energies (20 atoms, 32 k-points, bands at 4 k-points): 28 s on 4 vCPUs (Intel Xeon 6975P-C).", "Our DFT code, HSE06 single point with band energies (20 atoms, 24 k-points, bands at 5 k-points): 6.2 min on 32 vCPUs (AMD EPYC).", "Our DFT code, r²SCAN DFPT Γ-point phonons, permittivity and Born charges with their ground state (20 atoms, 48 k-points, 180-point k-mesh for the density and further k-points of its own for the field's response): 19 s on one H100 GPU.", "Our DFT code, r²SCAN DFPT Γ-point phonons with their ground state (20 atoms, 144 k-points): 6.0 min on 16 vCPUs (AMD EPYC).", "pydefect, finite-size charge corrections, 30 runs: 2 to 4 s each on 4 vCPUs, summing to 84 s.", "Its runs, timed or not, include those on the perfect crystal, and the semilocal search for the defect's structures."]}}